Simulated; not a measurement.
{"formula": "PbTi2O6", "space_group": "C2/m", "property": "point defect", "of": {"defect": "Al on Ti's site"}, "method": {"name": "HSE06 supercell at one k-point, with the atoms held where r²SCAN left them after a search in PBEsol, and corrected for its size", "program": "VASP 6.6.1, with our DFT code for the band gap and the permittivities, and pydefect 0.10.1 for the correction"}, "notes": ["Charges from +3 to −1 were calculated, in a supercell of 72 atoms whose images lie 9.8 Å apart. There, at one mean-value k-point, away from Γ, VASP relaxed 14 defect structures with PBEsol, and then, with r²SCAN, the best at each charge that the defect held. A relaxation stops, often at its first step in the second functional, once it is predicted to gain under 4 meV more in the first or 8 meV in the second, and that gain is counted. One that runs out of steps may have up to 50 meV left. The size correction (after Kumagai and Oba) uses a static permittivity of 19 to 50 by axis.", "Only the nearest neighbours are listed, so longer bonds may be left out.", "The remaining notes are on the crystal's structure and ground state.", "The gap in r²SCAN is typically 20 to 30% too narrow, by our tests."], "caution": "Some of these results are doubtful; see the notes after them.", "values": {"host_band_gap_eV": 2.22, "stable_charges": null, "transition_levels": [{"charges": "+2/-1", "above_valence_band_eV": null, "below_conduction_band_eV": null}]}, "structure": {"cell": {"a": 9.827, "b": 3.657, "c": 6.711, "beta": 115.84}, "sites": [["Pb", "2a", 0, 0, 0], ["Ti", "4i", 0.177, 0, 0.6155], ["O", "4i", 0.0156, 0, 0.6932], ["O", "4i", 0.2899, 0, 0.4145], ["O", "4i", 0.3484, 0, 0.8946]], "relaxed_in": "r²SCAN", "starting_structure": "a calculated one, made by putting other elements into a structure from the Materials Project or the Crystallography Open Database and relaxing it with the learned potential PET-OMat"}, "ground_state": {"method": "r²SCAN", "program": "our DFT code", "energy_above_hull_meV_per_atom": 17, "magnetic_order": "none"}, "notes_on_the_results": {"notes": ["VASP then ran HSE06 on four of the defect's structures and on the perfect cell, with the atoms held. Those are the states that were stable in r²SCAN or might become so, and the hybrid hasn't tested any other charge. The valence-band top is the perfect cell's highest level, moved by r²SCAN's step from its k-point to the true top, and the gap of 2.2 eV is HSE06's by our DFT code. These values leave out spin–orbit coupling, which widens the ground state's gap by 0.02 eV.", "The study in r²SCAN has these doubts. The closed shell at a charge of +1 came out unstable beside a stable open one, from whose structure it wasn't started. So a lower form or spin of it may have been missed, and its energy and levels aren't settled. The hybrid ran only on its structures, so a level beside a charge of +1 isn't settled here either.", "As the Fermi level rises through the gap, the defect's charge seems to go from +2 to −1. (+2/−1) isn't settled, and came out 0.85 eV above the valence-band top and 1.37 eV below the conduction-band bottom. It takes more than one electron at once (negative U), and there the charge +1 lies 0.33 eV higher and 0 lies 0.16 eV higher.", "Counting from the valence-band top, the study from r²SCAN's energies, in the same gap, has (+2/−1) at 0.71 eV. Not all of that study's levels are settled.", "At a charge of −1, it has 6 O at 1.84 to 2.00 Å, where Ti had 6 O at 1.87 to 2.11 Å. At a charge of +2, with one unpaired electron and 92% of the atoms' spin on two O, it has 5 O at 1.75 to 1.90 Å, where Ti had 6 O at 1.87 to 2.11 Å (of which 1 O is now 2.58 Å away), and lies 0.5 Å off the site, and one O atom has moved 1.1 Å off its site, and two O have formed a bond of 1.34 Å.", "At a charge of +2, HSE06 leaves a force of 1.2 eV/Å, net of any in the perfect cell, on an atom, so that state might gain up to some tenths of an eV by relaxing."], "on_the_method": {"known_error": "Only two deep acceptors' levels were checked, which were 0.06 and 0.13 eV deeper than measured."}}, "run_times": {"this_property": ["Our DFT code, r²SCAN single point (9 atoms, 100 k-points): 9 s on 4 vCPUs (Intel Xeon Platinum 8488C).", "Our DFT code, HSE06 single point with band energies (9 atoms, 144 k-points, bands at 1 k-point): 53 s on 16 vCPUs (AMD EPYC).", "Our DFT code, r²SCAN single point with band energies (9 atoms, 225 k-points, bands at 4 k-points): 12 s on 4 vCPUs (AMD EPYC).", "Our DFT code, r²SCAN DFPT Γ-point phonons, permittivity and Born charges with their ground state (9 atoms, 144 k-points, further k-points of its own for the field's response): 31 s on 16 vCPUs (AMD EPYC).", "pydefect, finite-size charge corrections, 26 runs: 2 to 4 s each on 4 vCPUs, summing to 60 s.", "Its runs, timed or not, include those on the perfect crystal, and the semilocal search for the defect's structures."]}}